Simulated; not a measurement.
{"subject": "A step of wet etching: the Ga–O bond of Ga(OH)₂(H₂O)–OSi(OH)₃, attacked in water by water, with 3 further water molecules", "context": "The cluster is a free molecule that stands for one site of a silicate of Ga, with no lattice to hold it. A metal starts with at most four neighbours here, fewer than it has in many solids, and so may react far more easily than its film. Its levels include its uptake of water, which is taken to be fast, so they aren't like for like with a nonmetal's. It can take up only the case's own few waters, which it shares with any second metal, so it may still have too few. The etchant is met in rinses and every aqueous bath. Clusters and etchants are crossed systematically, so this needn't be a workable etch, and one step's rate isn't a film's etch rate.", "cluster_smiles": "O[Si](O)(O)[O:2][Ga:1]([OH])([OH])<-[OH2]", "etchant_smiles": "[OH2:3]", "numbered_atoms": "1 is the centre, 2 leaves it, and 3 or an atom like it attacks. Protons on N, O, S and halogens are free to move, so the names are of the starting forms.", "total_charge": 0, "method": {"search": "A learned potential (OrbMol-v2), with a correction for the solvent that we fitted to DFT, searched at random for the complexes, intermediates and saddles, with protons passing directly or by way of the other molecules. It kept only paths on which the named etchant breaks the named bond, though a water may bind the centre too, and which leave the cluster's other bonds whole. So an attack by another of the molecules, on another bond or on a capping group may be faster. It also left out structures with a further bridge to a metal, which can be much lower. Most of that search ran on a quicker network that we taught to copy the potential, which then refined the lowest. A second search tried more of the waters on each metal, and other ways of sharing them and their protons, at the minima and saddles of the likelier paths, and a third did so again at those that then seemed to decide the barrier. DFT converged those that seemed clearly lower, and ωB97M-V chose among them. B3LYP-D4 binds each of a metal's ligands about 10 kJ/mol more weakly than ωB97M-V. That, and its liking for H₃O⁺, were then allowed for in choosing those forms, the paths and the side wells. All structures are closed shells, so no path by way of radicals, or of the solid's own electrons and holes, was searched.", "structures_and_vibrations": "B3LYP-D4 in PySCF, in a C-PCM continuum of water with SMD's radii (but at least 2 Å for metals), then converged the lowest candidates, followed each saddle downhill to both its ends by relaxations in short steps, and gave the vibrations, by differences of its forces. Its basis is def2-SVP on H to F, and def2-TZVP on heavier atoms without the main groups' f functions, with diffuse functions on N, chalcogens and halogens. Every structure, vibration and energy here is from DFT or beyond. ", "energies": "Final energies are single points by PySCF, in the def2-TZVPD basis with density fitting, in SMD's continuum of water at 25 °C, with SMD18's radii for Br and I and at least 2 Å for each metal. Elements past Kr have def2's scalar-relativistic core potentials, and there is no other relativity, no spin–orbit coupling and no counterpoise correction. The second continuum is C-PCM, with 1.2 times the van der Waals radii (1.32 Å for H, and at least 2.4 Å for metals) and no surface tensions. The values in a vacuum are on the same structures. There most ions with two or more negative charges don't bind their last electrons, which only the basis holds in. CCSD(T) is a composite estimate of its basis limit in a vacuum, with ωB97M-V's solvation energy added: Hartree–Fock in quadruple zeta, MP2's correlation extrapolated from triple and quadruple zeta (both by PySCF), and Psi4's DLPNO-CCSD(T) less its local MP2 in triple zeta, with its normal cut-offs, but for a tight one on pairs and looser ones on triples. The bases are jun-cc-pV(n+d)Z for H, B to F and Al to Cl, cc-pwCVnZ for the d block, and aug-cc-pwCVnZ less its highest diffuse shell for the heavier p block, with core potentials from Cu on. The d block's outer cores and the heavier p block's d shells are correlated, and other cores are frozen. On 14 small reactions of ours, the local approximation was 0.014 eV (0.6% of their mean size) from canonical CCSD(T) on average, and at most 0.04 eV (3%), and bound every complex a little too weakly.", "charges_and_bond_orders": "Charges, Wiberg's bond orders (both in intrinsic atomic orbitals) and frontier levels are ωB97M-V's in SMD. Atoms are numbered by their lines in that point's own structure, and angles are in degrees.", "free_energies": "A free energy adds to each method's energy the zero-point and thermal terms of a rigid rotor and harmonic oscillator, with Grimme's free-rotor entropy for soft modes, at 1 mol/L. Each state is the lowest arrangement that was found for it, with no symmetry number or entropy of conformers, so values are for one bond. Changes of conformer and of hydrogen bonds, the moves of protons away from an intermediate's centre or within the reactants' and products' complexes, and a metal's uptake of water are all taken to be fast.", "barriers_and_rates": "The barrier is the largest rise in free energy along the path, from the separate reactants, their complex, or any intermediate that is reached before that rise's top. B3LYP-D4, with estimated thermal terms, judges which minima off the path are so reached. But where such a minimum seemed deep enough to raise the barrier, and its way in lay within about 30 kJ/mol of that top, ωB97M-V at 25 °C settles it for all methods. Every method's barrier is along the path that is lowest by ωB97M-V, which needn't be its own lowest. Rates are Eyring's, with no tunnelling or recrossing. The continuum is that of pure water at 25 °C at every temperature, which is a rough stand-in for a hot or concentrated bath, and its own entropy is counted in the energy. Bringing molecules together costs a gas's entropy here, so a barrier from the separate reactants probably grows too fast with temperature, by roughly 15 kJ/mol in 100 K, and these rates give no reliable activation energy."}, "known_errors": "These calculations missed their check against measurements, in every method. On 31 measured rates of molecules in water, ωB97M-V's barriers are 13 kJ/mol (17%) off on average, which is over a hundredfold in rate. It orders 49 of 53 clearly different pairs of molecules' rates rightly, but its differences are about as far off as the measured ones are large. Against 19 etch rates of Si, Ge and their compounds, each taken as one site's barrier, it's 27 kJ/mol (30%) off, and orders only 16 of 21 clear pairs rightly, so it doesn't predict selectivities. Its 22 activation energies are 30 kJ/mol (51%) too low on average. No molecule tested an oxidation, fluoride's attack on Si, or any bond of Si or Ge but Si–O, and nothing tested HfO₂, ZrO₂, a low-k film or any III–V compound but AlN. For metals, ωB97M-V's barriers are 15 kJ/mol (29%) too low on average for eight exchanges on dissolved Al and Ga. Against nine etch rates of metals' oxides they are 44 (54%) too low, and order only 8 of 14 clear pairs rightly. In our own tests, three new searches in place of the one, with an earlier and less thorough way of following them up, moved 102 barriers by 4 kJ/mol (6%) on average, 13 of them by over 10, and by at most 26. Converging and vibrating the structures again in a triple-zeta basis on every atom moved 21 smaller cases' barriers by 1.2 kJ/mol (1.4%) on average, and by at most 4. The forces leave out the grid's response. Adding it, on a finer grid, moved 34 structures' free energies by 0.3 kJ/mol on average (0.4% of a typical barrier), and by at most 3.", "separate_reactants": {"about": "The zero of every level is the cluster alone at 1 mol/L, and the etchant together with its waters at 13.8 mol/L, which is pure water's 55.3 shared among such clusters, each in the continuum. Its metal has taken up no more water there, so the other levels include any that it then binds.", "cluster": {"centre": "Ga6", "centre's_charge": 1.41, "centre's_neighbours": [{"atoms": "Ga6–O5", "group": "O(Si), which leaves", "length_ang": 1.839, "bond_order": 0.61, "charge": -1.03, "hydrogen_bonds_accepted": 0}, {"atoms": "Ga6–O7", "group": "OH", "length_ang": 1.827, "bond_order": 0.72, "charge": -0.93, "hydrogen_bonds_accepted": 0, "angle_from_the_leaving_atom": 117}, {"atoms": "Ga6–O8", "group": "OH", "length_ang": 1.824, "bond_order": 0.72, "charge": -0.93, "hydrogen_bonds_accepted": 0, "angle_from_the_leaving_atom": 110}, {"atoms": "Ga6–O9", "group": "OH₂", "length_ang": 2.008, "bond_order": 0.38, "charge": -0.69, "hydrogen_bonds_accepted": 0, "angle_from_the_leaving_atom": 99}], "highest_filled_eV": -11.0, "lowest_empty_eV": 0.36}, "etchant_with_its_waters": {"molecules": "4 H₂O", "highest_filled_eV": -11.552}}, "mechanism": "hydrolysis, in which the metal's uptake of water isn't counted as a step of its own", "lowest_path_found": [{"point": "the reactants' complex", "molecules": "GaSiH₇O₇ + 4 H₂O", "free_energy_at_25_C_kJ_per_mol": {"ωB97M-V": -16.1, "PBE0-D3(BJ)": -24.2, "r²SCAN-D4": -27.3, "LC-ωPBE-D3(BJ)": -16.2, "ωB97M-V in C-PCM": -16.9}, "energy_without_thermal_terms_by_ωB97M-V_kJ_per_mol": -80.0, "centre": "Ga6", "centre's_charge": 1.39, "centre's_neighbours": [{"atoms": "Ga6–O5", "group": "O(Si), which leaves", "length_ang": 1.829, "bond_order": 0.64, "charge": -1.02, "hydrogen_bonds_accepted": 0}, {"atoms": "Ga6–O7", "group": "OH", "length_ang": 1.843, "bond_order": 0.67, "charge": -0.88, "hydrogen_bonds_accepted": 1, "angle_from_the_leaving_atom": 109}, {"atoms": "Ga6–O8", "group": "OH", "length_ang": 1.84, "bond_order": 0.68, "charge": -0.88, "hydrogen_bonds_accepted": 1, "angle_from_the_leaving_atom": 107}, {"atoms": "Ga6–O9", "group": "OH₂", "length_ang": 1.954, "bond_order": 0.44, "charge": -0.72, "hydrogen_bonds_accepted": 0, "angle_from_the_leaving_atom": 107}]}, {"point": "held point 1", "what": "No lower saddle was found for this part, in which Ga6–O5 breaks. In its place this is the structure relaxed with O5–Ga6 held apart, from which DFT falls to the bonded side when it's let go.", "force_left_on_that_bond_eV_per_ang": 0.02, "free_energy_at_25_C_kJ_per_mol": {"ωB97M-V": 16.7, "PBE0-D3(BJ)": 9.1, "r²SCAN-D4": 5.3, "LC-ωPBE-D3(BJ)": 16.8, "ωB97M-V in C-PCM": 16.6}, "energy_without_thermal_terms_by_ωB97M-V_kJ_per_mol": -38.4, "centre": "Ga6", "centre's_charge": 1.38, "centre's_neighbours": [{"atoms": "Ga6–O5", "group": "OH(Si), which leaves", "length_ang": 3.479, "bond_order": 0.03, "charge": -0.91, "hydrogen_bonds_accepted": 0}, {"atoms": "Ga6–O7", "group": "OH", "length_ang": 1.853, "bond_order": 0.63, "charge": -0.88, "hydrogen_bonds_accepted": 1, "angle_from_the_leaving_atom": 71}, {"atoms": "Ga6–O8", "group": "OH", "length_ang": 1.841, "bond_order": 0.66, "charge": -0.89, "hydrogen_bonds_accepted": 1, "angle_from_the_leaving_atom": 79}, {"atoms": "Ga6–O9", "group": "OH", "length_ang": 1.831, "bond_order": 0.72, "charge": -0.93, "hydrogen_bonds_accepted": 0, "angle_from_the_leaving_atom": 78}, {"atoms": "Ga6–O11", "group": "OH₂", "length_ang": 1.97, "bond_order": 0.43, "charge": -0.7, "hydrogen_bonds_accepted": 0, "angle_from_the_leaving_atom": 177}]}, {"point": "the products' complex", "molecules": "SiH₄O₄ + GaH₅O₄ + 3 H₂O", "free_energy_at_25_C_kJ_per_mol": {"ωB97M-V": 4.2, "PBE0-D3(BJ)": -6.3, "r²SCAN-D4": -10.3, "LC-ωPBE-D3(BJ)": 3.3, "ωB97M-V in C-PCM": 5.6}, "energy_without_thermal_terms_by_ωB97M-V_kJ_per_mol": -57.8, "centre": "Ga6", "centre's_charge": 1.4, "centre's_neighbours": [{"atoms": "Ga6–O5", "group": "OH(Si), which leaves", "length_ang": 3.728, "bond_order": 0, "charge": -0.94, "hydrogen_bonds_accepted": 0}, {"atoms": "Ga6–O7", "group": "OH", "length_ang": 1.864, "bond_order": 0.6, "charge": -0.84, "hydrogen_bonds_accepted": 2}, {"atoms": "Ga6–O8", "group": "OH", "length_ang": 1.829, "bond_order": 0.73, "charge": -0.93, "hydrogen_bonds_accepted": 0}, {"atoms": "Ga6–O9", "group": "OH", "length_ang": 1.856, "bond_order": 0.64, "charge": -0.88, "hydrogen_bonds_accepted": 1}, {"atoms": "Ga6–O10", "group": "OH₂", "length_ang": 1.935, "bond_order": 0.46, "charge": -0.72, "hydrogen_bonds_accepted": 0}]}], "barrier": {"at_25_C_kJ_per_mol": {"ωB97M-V": 32.8, "PBE0-D3(BJ)": 33.3, "r²SCAN-D4": 32.6, "LC-ωPBE-D3(BJ)": 33.0, "ωB97M-V in C-PCM": 33.4}, "range_over_the_methods_kJ_per_mol": 0.8, "that_range_as_percent_of_ωB97M-V's_barrier": 2, "by_ωB97M-V_it_runs": "from the reactants' complex to held point 1", "its_parts_by_ωB97M-V_kJ_per_mol": {"energy_in_a_vacuum": 86.6, "the_continuum": -45.0, "zero_point_energy": -6.9, "thermal_enthalpy": 0.1, "minus_T_times_entropy": -2.0}, "the_same_rise_by_the_structures'_B3LYP-D4_kJ_per_mol": 39.3}, "rates": [{"celsius": 25, "barrier_by_ωB97M-V_kJ_per_mol": 32.8, "log10_of_the_rate_per_second_in_pure_water": {"ωB97M-V": 7.0, "PBE0-D3(BJ)": 7.0, "r²SCAN-D4": 7.1, "LC-ωPBE-D3(BJ)": 7.0, "ωB97M-V in C-PCM": 6.9}}, {"celsius": 80, "barrier_by_ωB97M-V_kJ_per_mol": 32.7, "log10_of_the_rate_per_second_in_pure_water": {"ωB97M-V": 8.0, "PBE0-D3(BJ)": 8.0, "r²SCAN-D4": 8.1, "LC-ωPBE-D3(BJ)": 8.0, "ωB97M-V in C-PCM": 7.9}}, {"celsius": 160, "barrier_by_ωB97M-V_kJ_per_mol": 42.4, "log10_of_the_rate_per_second_in_pure_water": {"ωB97M-V": 7.8, "PBE0-D3(BJ)": 8.8, "r²SCAN-D4": 9.0, "LC-ωPBE-D3(BJ)": 7.8, "ωB97M-V in C-PCM": 7.9}}], "net_reaction": {"about": "That bond's reaction with the neutral reagent, between separate molecules in the continuum with no explicit water, each at 1 mol/L but for water, which is pure. Against eight measured equilibria, ωB97M-V's net reactions are 28 kJ/mol (109%) too favourable for the four in which HF replaces a borate's OH, and 6 (47%) off on average for the rest.", "smiles": "O + O[Si](O)(O)[O][Ga]([OH])([OH])<-[OH2] >> O[Si](O)(O)O + [OH][Ga]([OH])([OH])<-[OH2]", "free_energy_at_25_C_kJ_per_mol": {"ωB97M-V": 10.3, "PBE0-D3(BJ)": 12.4, "r²SCAN-D4": 11.9, "LC-ωPBE-D3(BJ)": 12.1, "CCSD(T)": 10.4, "ωB97M-V in C-PCM": 16.5}, "energy_without_thermal_terms_by_ωB97M-V_kJ_per_mol": 36.3}, "starts_in_the_search": 12515, "doubts": ["Some of these results are doubtful; see the notes after them."], "series": ["M(OH)₂(H₂O)–OSi(OH)₃, in which what changes is the element M", "Ga(OH)₂(H₂O)–OSi(OH)₃ with each etchant"], "structures_ang": {"the separate cluster": ["O 2.175 2.097 0.348", "Si 1.292 0.785 0.771", "O 1.664 0.654 2.360", "O 1.770 -0.565 -0.073", "O -0.274 0.920 0.463", "Ga -1.566 0.011 -0.479", "O -2.852 -0.854 0.489", "O -2.176 1.030 -1.864", "O -0.407 -1.412 -1.295", "H 2.099 2.431 -0.558", "H 1.258 -0.062 2.871", "H 2.695 -0.855 -0.067", "H -2.488 -1.242 1.300", "H -3.017 0.698 -2.213", "H 0.519 -1.312 -0.933", "H -0.692 -2.325 -1.120"], "the reactants' complex": ["O 1.918 0.929 0.979", "Si 0.572 0.709 1.890", "O 0.547 1.980 2.941", "O 0.746 -0.645 2.800", "O -0.763 0.669 0.991", "Ga -1.407 -0.192 -0.488", "O -2.122 -1.813 0.020", "O -2.425 1.024 -1.422", "O 0.128 -0.606 -1.624", "O -0.813 3.159 -1.846", "O -0.158 -2.876 1.495", "O 1.420 1.694 -1.617", "O 1.616 -2.438 -0.519", "H 1.797 1.264 0.060", "H -0.131 1.974 3.633", "H 0.437 -1.492 2.395", "H -2.434 -2.343 -0.729", "H -2.823 0.654 -2.224", "H 0.733 -1.319 -1.226", "H 0.694 0.214 -1.749", "H -1.466 2.421 -1.710", "H -0.963 3.770 -1.109", "H -0.970 -2.602 0.983", "H -0.365 -3.718 1.927", "H 2.099 1.968 -2.252", "H 0.658 2.331 -1.714", "H 1.066 -2.695 0.263", "H 2.410 -2.023 -0.146"], "held point 1": ["O 4.167 1.187 -1.850", "Si 2.746 0.706 -1.185", "O 1.947 0.078 -2.459", "O 2.027 1.978 -0.474", "O 2.953 -0.412 0.009", "Ga -0.083 -0.317 1.705", "O -0.126 -1.705 0.478", "O -0.107 1.330 0.882", "O 1.109 -0.456 3.088", "O -3.691 0.141 0.979", "O -1.810 -0.358 2.654", "O -2.152 1.079 -1.047", "O -0.527 -0.883 -1.982", "H 4.816 1.615 -1.272", "H 1.034 -0.288 -2.319", "H 1.208 1.769 0.079", "H -0.564 -2.498 0.821", "H -0.827 1.377 0.217", "H 3.206 -1.311 -0.247", "H 1.992 -0.689 2.765", "H -4.164 -0.655 0.688", "H -3.204 0.467 0.178", "H -1.990 -1.169 3.159", "H -2.604 -0.202 2.022", "H -2.456 1.718 -1.708", "H -1.645 0.384 -1.538", "H -0.838 -1.589 -2.568", "H -0.417 -1.296 -1.072"], "the products' complex": ["O 3.488 -1.885 -0.607", "Si 2.056 -1.122 -0.379", "O 1.000 -2.147 0.350", "O 1.582 -0.775 -1.903", "O 2.284 0.211 0.532", "Ga -1.298 0.406 1.548", "O 0.126 1.591 1.341", "O -2.694 1.211 2.413", "O -0.707 -1.255 2.131", "O -1.793 -0.036 -0.270", "O -1.426 -2.554 -0.884", "O 0.367 3.255 -0.757", "O -0.377 1.112 -2.148", "H 3.874 -2.362 0.142", "H 0.430 -1.819 1.112", "H 0.886 -0.087 -2.035", "H 0.335 2.050 2.170", "H -3.372 0.571 2.676", "H 1.500 0.740 0.848", "H -0.417 -1.237 3.056", "H -1.299 0.454 -1.001", "H -1.716 -1.018 -0.506", "H -0.489 -2.582 -0.580", "H -1.392 -2.683 -1.844", "H -0.300 3.956 -0.708", "H 0.249 2.721 0.074", "H -0.794 1.290 -3.005", "H -0.104 1.994 -1.767"]}, "notes_on_the_results": {"doubts": ["The highest point of the climb is held point 1, and no saddle, so the barrier is only a rough one."]}, "run_times": ["search by a learned potential (OrbMol-v2) plus a model of solvation (28 atoms): 730 s on 32 vCPUs (AMD EPYC).", "convergence of saddles, with the descents to their ends, by B3LYP-D4 in C-PCM water, in PySCF (28 atoms): 460 s on 16 vCPUs (AMD EPYC).", "relaxation of the lowest candidates by B3LYP-D4 in C-PCM water, in PySCF, 2 runs (28 atoms): 503 to 564 s each on 16 vCPUs (Intel Xeon).", "search by a learned potential (OrbMol-v2) plus a model of solvation, 6 runs (12 to 28 atoms): 147 to 1,159 s each on 16 vCPUs (AMD EPYC, Intel Xeon).", "vibrations by B3LYP-D4 in C-PCM water, in PySCF, 3 runs (28 atoms): 549 to 820 s each on 32 vCPUs (AMD EPYC, Intel Xeon).", "def2-TZVPD single points in PySCF, in four functionals in SMD water, and in ωB97M-V also in C-PCM and a vacuum, 3 runs (28 atoms): 597 to 831 s each on 8 vCPUs (AMD EPYC, Intel Xeon).", "relaxation of the lowest candidates by B3LYP-D4 in C-PCM water, in PySCF (16 atoms): 218 s on 8 vCPUs (AMD EPYC).", "vibrations by B3LYP-D4 in C-PCM water, in PySCF (16 atoms): 233 s on 16 vCPUs (AMD EPYC).", "relaxation of the lowest candidates by B3LYP-D4 in C-PCM water, in PySCF, 4 runs (3 to 12 atoms): 17 to 134 s each on 4 vCPUs (AMD EPYC).", "vibrations by B3LYP-D4 in C-PCM water, in PySCF, 4 runs (3 to 12 atoms): 7 to 235 s each on 4 vCPUs (AMD EPYC, Intel Xeon).", "search by a learned potential (OrbMol-v2) plus a model of solvation, 3 runs (3 to 10 atoms): 10 to 220 s each on 4 vCPUs (AMD EPYC).", "def2-TZVPD single points in PySCF, in four functionals in SMD water, and in ωB97M-V also in C-PCM and a vacuum, 5 runs (3 to 16 atoms): 18 to 348 s each on 4 vCPUs (AMD EPYC, Intel Xeon)."]}